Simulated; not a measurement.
{"formula": "K2UWO6", "space_group": "I4/mmm", "property": "magnetic ground state among collinear orders", "method": {"name": "r²SCAN+U (U = 1 eV on uranium and 3 eV on W)", "program": "dft", "known_error": "On oxides and halides of Ce and uranium we have tested it on only two measured magnets, which are too few to give its error."}, "notes": ["The moments are spins alone, and a site's is that within a sphere whose radius is about 0.4 of its atom's shortest bond. That holds only a third to three quarters of a 4d or 5d ion's spin.", "A label such as O2 counts that element's sites, in the structure's order.", "The values with spin–orbit coupling rest on a further run, with no atom moved and the spins started along c. All the others leave it out. A small change in an actinide's spin doesn't show that the coupling matters little.", "The moments on uranium are the spins alone, without the orbital moment, which opposes the spin and is usually as large or larger. The real moments on uranium, and their order, may be quite different, or they may vanish.", "The gap in r²SCAN+U may be too narrow, but a U on Mo or W can also open a gap in a crystal that is really a metal.", "The magnetic orders were compared without spin–orbit coupling, which is strong on W, and can change which is lowest."], "caution": "Some of these results are doubtful; see the notes after them.", "values": {"magnetic_order": "antiferromagnetic", "kind_of_order_is_decided_in_this_method": true, "net_moment_μB_per_formula_unit": 0.0, "site_moments_μB": {"U": [0.88, -0.88], "W": [0.4, -0.4], "O2": [0.02, -0.02]}, "with_spin_orbit": {"sizes_of_spin_moments_μB": {"U": 0.81, "W": 0.38}}, "without_it_on_the_same_k_points": {"sizes_of_spin_moments_μB": {"U": 0.88, "W": 0.4}}, "list_of_orders": [{"order": "the ground state's order (spins opposed in 2/3 of the U–W pairs at 4.14 Å)", "energy_meV_per_magnetic_atom": -10.4}, {"order": "spins opposed in 1/3 of the U–W pairs at 4.14 Å", "energy_meV_per_magnetic_atom": -10.4}, {"order": "spins opposed in half of the U–W pairs at 4.14 Å", "energy_meV_per_magnetic_atom": -3.8}, {"order": "parallel spins", "energy_meV_per_magnetic_atom": 0}, {"order": "U opposed to W (spins opposed in all of the U–W pairs at 4.14 Å)", "energy_meV_per_magnetic_atom": 6.1}]}, "structure": {"cell": {"a": 5.852, "c": 8.306}, "sites": [["K", "4d", 0, 0.5, 0.25], ["U", "2a", 0, 0, 0], ["W", "2b", 0, 0, 0.5], ["O", "4e", 0, 0, 0.2717], ["O", "8h", 0.2554, 0.2554, 0]], "relaxed_in": "r²SCAN+U (U = 1 eV on uranium and 3 eV on W)", "starting_structure": "a calculated one from the Alexandria database"}, "ground_state": {"method": "r²SCAN+U", "program": "dft", "energy_above_hull_meV_per_atom": 42}, "notes_on_the_results": {"notes": ["By their coarse meshes of k-points, the list's energies can be several meV off.", "Spins are opposed in half of the U–W pairs at 4.14 Å and in all at 4.15 Å. The pairs that O bridges at over 140° are U–O–W at 4.14 Å (180°), half opposed; and U–O–W at 4.15 Å (180°), all opposed.", "This is the lowest state found from eight collinear starts. The list's distances and energies, per U or W atom, are from rougher runs with fewer k-points, on the structure relaxed from parallel spins. With the two compared states relaxed and with the full k-points, this state lies 10.4 meV per U or W atom below parallel spins. The list leaves out further states, from −0.1 up.", "The electrons with a U may settle in several states, and this is the lowest that a search found in this cell. An order of f orbitals can distort a crystal far more here than it really does."]}}